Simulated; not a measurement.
{"formula": "Ti4TaN4", "space_group": "I4/m", "property": "surface energy and work function", "of": {"face": "(1 1 0)", "termination": "TiN, with TiN at 0.95 Å and Ta at 1.91 Å beneath it as cut"}, "method": {"name": "r²SCAN on a slab", "program": "dft", "known_error": "In our r²SCAN tests, work functions were 0.2 eV too low on average and up to 0.7 (37 faces of 16 crystals), and five elements' mean surface energies within 21% of measurement; compounds' are untested."}, "notes": ["The surface stress is rough: in our test on one face of a metal, it went from 0.8 to 1.9 N/m with the mesh and the thickness.", "The cut breaks 39.5 Ti–Ti (2.92 to 3.02 Å), 29.6 Ti–N (2.07 to 2.12 Å) and 9.9 Ti–Ta (2.97 Å) bonds per nm², for the two new faces together.", "The slab is bare and stoichiometric. A learned potential (PET-OMat) chose its cut and starting positions, from which r²SCAN relaxed it. A reconstruction may have been missed, and no other thickness was tried.", "The values leave out spin–orbit coupling."], "values": {"surface_energy_J_per_m2": 2.55, "work_function_eV": 2.93, "tensile_surface_stress_averaged_over_directions_N_per_m": 1.5, "outer_atoms_move_out_from_slab_middle_A": {"N": -0.02, "Ti": -0.21}}, "structure": {"cell": {"a": 6.682, "c": 4.283}, "sites": [["Ti", "8h", 0.194, 0.3994, 0], ["Ta", "2a", 0, 0, 0], ["N", "8h", 0.1011, 0.6972, 0]], "relaxed_in": "r²SCAN", "starting_structure": "a calculated one from the Alexandria database", "slab": {"atoms": 27, "thickness_A": 14.2, "surface_cell": {"a": 4.28, "b": 5.19, "gamma": 65.6}}}, "ground_state": {"method": "r²SCAN", "program": "dft", "energy_above_hull_meV_per_atom": 40, "magnetic_order": "none"}, "notes_on_the_results": {"notes": ["Another cut of this face gives 2.76 J/m², as the mean of its two sides."]}, "run_times": {"this_property": ["The learned potential PET-OMat, first guess at the structure, which DFT may not use (9 atoms): 15 s on 4 vCPUs (Intel Xeon).", "The learned potential PET-OMat, screening and relaxations of candidate slabs, 3 runs (at most 112 atoms): from 31 s (1 face) to 2.8 min (14 faces) on 16 vCPUs (AMD EPYC), summing to 4.2 min.", "r²SCAN relaxation in a fixed cell, 4 runs (cell with vacuum, 6 steps): from 17 s (45 atoms, 36 k-points) to 51 s (27 atoms, 81 k-points) on 16 vCPUs (AMD EPYC), summing to 2.1 min.", "r²SCAN single point (45 atoms, 81 k-points, cell with vacuum): 4 s on one H100 GPU.", "r²SCAN single point, 6 runs: from 22 s to 44 s (both of those: 27 atoms, 169 k-points, cell with vacuum) on 16 vCPUs (AMD EPYC), summing to 3.2 min.", "Together these used 2.6 vCPU-hours and 4 s of an H100.", "These runs were for 4 cuts of its faces together."]}}